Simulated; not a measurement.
{"formula": "C6H15Cl3N3Sc", "space_group": "P2_1/m", "property": "Bader charges", "method": {"name": "r²SCAN+rVV10, with Bader's analysis of the density", "program": "our DFT code", "known_error": "In our tests on over 100 crystals, our DFT code's and VASP's mean charges of an element differed by 0.01 e in the median, and by about 0.3 e at most, in perchlorates, where our DFT code's match a calculation with all the electrons."}, "notes": ["Sites are numbered by element in the order of the structure's list, and are given only where an element's atoms differ by 0.05 e or more.", "A Bader charge is not an oxidation state: in a salt it's usually smaller, and in an alloy it also counts how the atoms share the space.", "Our own script averages the atoms' charges, and gives any maximum of the density on a bond between two like atoms of a non-metal or metalloid to those atoms.", "The remaining notes are on the crystal's structure and ground state.", "In a crystal of molecules, the gap in r²SCAN+rVV10 was typically 35 to 45% narrower than by G₀W₀ in our tests."], "structure": {"cell": {"a": 7.365, "b": 11.963, "c": 7.981, "beta": 119.34}, "sites": [["N", "2e", 0.2187, 0.25, 0.4902], ["N", "4f", 0.4811, 0.1533, 0.7442], ["H", "2e", 0.0876, 0.25, 0.1873], ["H", "2e", 0.7143, 0.25, 0.723], ["H", "2e", 0.7231, 0.25, 0.9518], ["H", "4f", 0.0545, 0.6758, 0.7193], ["H", "4f", 0.2494, 0.076, 0.4956], ["H", "4f", 0.3309, 0.5545, 0.0165], ["H", "4f", 0.3011, 0.5264, 0.2198], ["H", "4f", 0.4414, 0.1493, 0.4597], ["H", "4f", 0.4703, 0.5183, 0.7849], ["Sc", "2e", 0.2346, 0.25, 0.7909], ["C", "2e", 0.0388, 0.25, 0.2969], ["C", "2e", 0.6213, 0.25, 0.7968], ["C", "4f", 0.3491, 0.1496, 0.5347], ["C", "4f", 0.4135, 0.5477, 0.1727], ["Cl", "2e", 0.4572, 0.25, 0.1314], ["Cl", "4f", 0.0149, 0.0904, 0.7132]], "relaxed_in": "r²SCAN+rVV10", "starting_structure": "a measured one from the Crystallography Open Database"}, "values": {"mean_charges_e": {"N": -1.16, "H": 0.06, "Sc": 1.99, "C": 0.46, "Cl": -0.73}, "charges_of_unlike_sites_e": {"H1": 0.04, "H2": 0.07, "H3": 0.07, "H4": 0.06, "H5": 0.09, "H6": 0.05, "H7": 0.05, "H8": 0.05, "H9": 0.06, "C1": 0.3, "C2": 0.63, "C3": 0.62, "C4": 0.3}, "mean_basin_volumes_Å3": {"N": 9.4, "H": 6.7, "Sc": 9.8, "C": 8.2, "Cl": 36.3}}, "ground_state": {"method": "r²SCAN+rVV10", "program": "our DFT code", "energy_above_hull_meV_per_atom": 160, "magnetic_order": "none"}, "notes_on_the_results": {"notes": ["The basins leave out 3% of the cell, where the density is under 0.001 electrons per bohr³."]}, "run_times": {"this_property": ["Our DFT code, r²SCAN+rVV10 single point with Bader charges (56 atoms, 60 k-points): 25 s on 16 vCPUs (AMD EPYC)."]}}